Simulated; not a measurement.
{"series": "recombinative desorption, as the cover of the other sites changes (reaction: H* + H* → H₂(g); crystal: Si₀.₅Ge₀.₅; face: (001)-2×1; at the two atoms of one dimer (Si–H and Si–H))", "what_changes": "the cover of the other sites", "about": "These values are gathered from the members' own records, and the series may have further members that aren't given here. A pair of members is compared in the methods that have both. The methods disagree on it if two put it in opposite orders, each by more than any stated margin, and it's otherwise too close to tell if one is within that margin. Signs are counted likewise. A percentage is null where the mean size is within the margin. Agreement between methods doesn't show that they're right.", "quantities": [{"quantity": "the barrier from the lowest earlier minimum on the surface to the saddle, in eV", "methods_and_checks": [{"for": ["H"], "about": "Plane-wave PAW DFT on slabs in the DFT code, with no zero-point terms. A learned potential proposed the structures, r²SCAN+rVV10 converged them, and any other method is a single point on those. This sort of step missed our check against measurements. Against 6 measured barriers to the desorption of H₂ from Si, Ge and diamond, and of HCl and HBr from Ge, with zero-point terms added and the lowest of our mechanisms for each, r²SCAN+rVV10 was off by 0.33 eV on average (15% of their mean size), and too high in 4. On the same structures the error was 0.34 eV (15%) in HSE06-D3(BJ), 0.43 eV (19%) in rev-vdW-DF2, 0.49 eV (21%) in RPBE. Of 8 differences over 0.3 eV between those cases, r²SCAN+rVV10 had the right sign in 8, and was off by 0.63 eV (39%) on average. Most of the references rest on desorption peaks with an assumed prefactor, and are uncertain by about 15%. The largest misses, on diamond, are each for one mechanism. RPBE has no dispersion term, so can put a state that dispersion binds, as it does a large adsorbed molecule, far too high. The methods' agreement is therefore also counted without it. A value “on a cluster” is a hybrid's on the slab, corrected to the named method on a cluster that is cut from it, and so isn't independent of that hybrid's."}, {"for": ["none"], "about": "Plane-wave PAW DFT on slabs in the DFT code, with no zero-point terms. A learned potential proposed the structures, r²SCAN+rVV10 converged them, and any other method is a single point on those. This sort of step missed our check against measurements. Against 6 measured barriers to the desorption of H₂ from Si, Ge and diamond, and of HCl and HBr from Ge, with zero-point terms added and the lowest of our mechanisms for each, r²SCAN+rVV10 was off by 0.33 eV on average (15% of their mean size), and too high in 4. On the same structures the error was 0.34 eV (15%) in HSE06-D3(BJ), 0.43 eV (19%) in rev-vdW-DF2, 0.49 eV (21%) in RPBE. Of 8 differences over 0.3 eV between those cases, r²SCAN+rVV10 had the right sign in 8, and was off by 0.63 eV (39%) on average. Most of the references rest on desorption peaks with an assumed prefactor, and are uncertain by about 15%. The largest misses, on diamond, are each for one mechanism. RPBE has no dispersion term, so can put a state that dispersion binds, as it does a large adsorbed molecule, far too high. The methods' agreement is therefore also counted without it."}], "members": [{"member": "H", "r²SCAN+rVV10": 2.66, "CCSD(T) on a cluster": 2.91, "HSE06-D3(BJ)": 2.62, "rev-vdW-DF2": 2.47, "RPBE": 2.49, "ωB97M-V": 2.91}, {"member": "none", "r²SCAN+rVV10": 2.47, "HSE06-D3(BJ)": 2.42, "rev-vdW-DF2": 2.29, "RPBE": 2.3}], "agreement": {"margin": 0.03, "all methods but CCSD(T) on a cluster and RPBE": {"on_each_member's_sign": {"agree": 2, "disagree": 0}, "on_each_pair's_order": {"agree": 1, "disagree": 0}}, "all methods": {"on_each_member's_sign": {"agree": 2, "disagree": 0}, "on_each_pair's_order": {"agree": 1, "disagree": 0}}, "HSE06-D3(BJ) against r²SCAN+rVV10": {"on_each_member's_sign": {"agree": 2, "disagree": 0}, "on_each_pair's_order": {"agree": 1, "disagree": 0}, "mean_difference": -0.045, "mean_absolute_difference_as_percent_of_the_mean_size": 1.8, "mean_absolute_difference_in_changes_between_members_as_percent_of_their_mean_size": 5.3}, "rev-vdW-DF2 against r²SCAN+rVV10": {"on_each_member's_sign": {"agree": 2, "disagree": 0}, "on_each_pair's_order": {"agree": 1, "disagree": 0}, "mean_difference": -0.185, "mean_absolute_difference_as_percent_of_the_mean_size": 7.2, "mean_absolute_difference_in_changes_between_members_as_percent_of_their_mean_size": 5.3}, "RPBE against r²SCAN+rVV10": {"on_each_member's_sign": {"agree": 2, "disagree": 0}, "on_each_pair's_order": {"agree": 1, "disagree": 0}, "mean_difference": -0.17, "mean_absolute_difference_as_percent_of_the_mean_size": 6.6, "mean_absolute_difference_in_changes_between_members_as_percent_of_their_mean_size": 0.0}}}, {"quantity": "the largest rise on the whole way from the reactants to the products, any desorption included, in eV", "methods_and_checks": [{"for": ["H"], "about": "Plane-wave PAW DFT on slabs in the DFT code, with no zero-point terms. A learned potential proposed the structures, r²SCAN+rVV10 converged them, and any other method is a single point on those. This sort of step missed our check against measurements. Against 6 measured barriers to the desorption of H₂ from Si, Ge and diamond, and of HCl and HBr from Ge, with zero-point terms added and the lowest of our mechanisms for each, r²SCAN+rVV10 was off by 0.33 eV on average (15% of their mean size), and too high in 4. On the same structures the error was 0.34 eV (15%) in HSE06-D3(BJ), 0.43 eV (19%) in rev-vdW-DF2, 0.49 eV (21%) in RPBE. Of 8 differences over 0.3 eV between those cases, r²SCAN+rVV10 had the right sign in 8, and was off by 0.63 eV (39%) on average. Most of the references rest on desorption peaks with an assumed prefactor, and are uncertain by about 15%. The largest misses, on diamond, are each for one mechanism. RPBE has no dispersion term, so can put a state that dispersion binds, as it does a large adsorbed molecule, far too high. The methods' agreement is therefore also counted without it. A value “on a cluster” is a hybrid's on the slab, corrected to the named method on a cluster that is cut from it, and so isn't independent of that hybrid's."}, {"for": ["none"], "about": "Plane-wave PAW DFT on slabs in the DFT code, with no zero-point terms. A learned potential proposed the structures, r²SCAN+rVV10 converged them, and any other method is a single point on those. This sort of step missed our check against measurements. Against 6 measured barriers to the desorption of H₂ from Si, Ge and diamond, and of HCl and HBr from Ge, with zero-point terms added and the lowest of our mechanisms for each, r²SCAN+rVV10 was off by 0.33 eV on average (15% of their mean size), and too high in 4. On the same structures the error was 0.34 eV (15%) in HSE06-D3(BJ), 0.43 eV (19%) in rev-vdW-DF2, 0.49 eV (21%) in RPBE. Of 8 differences over 0.3 eV between those cases, r²SCAN+rVV10 had the right sign in 8, and was off by 0.63 eV (39%) on average. Most of the references rest on desorption peaks with an assumed prefactor, and are uncertain by about 15%. The largest misses, on diamond, are each for one mechanism. RPBE has no dispersion term, so can put a state that dispersion binds, as it does a large adsorbed molecule, far too high. The methods' agreement is therefore also counted without it."}], "members": [{"member": "H", "r²SCAN+rVV10": 2.66, "CCSD(T) on a cluster": 2.91, "HSE06-D3(BJ)": 2.62, "rev-vdW-DF2": 2.47, "RPBE": 2.49, "ωB97M-V": 2.91}, {"member": "none", "r²SCAN+rVV10": 2.47, "HSE06-D3(BJ)": 2.42, "rev-vdW-DF2": 2.29, "RPBE": 2.3}], "agreement": {"margin": 0.03, "all methods but CCSD(T) on a cluster and RPBE": {"on_each_member's_sign": {"agree": 2, "disagree": 0}, "on_each_pair's_order": {"agree": 1, "disagree": 0}}, "all methods": {"on_each_member's_sign": {"agree": 2, "disagree": 0}, "on_each_pair's_order": {"agree": 1, "disagree": 0}}, "HSE06-D3(BJ) against r²SCAN+rVV10": {"on_each_member's_sign": {"agree": 2, "disagree": 0}, "on_each_pair's_order": {"agree": 1, "disagree": 0}, "mean_difference": -0.045, "mean_absolute_difference_as_percent_of_the_mean_size": 1.8, "mean_absolute_difference_in_changes_between_members_as_percent_of_their_mean_size": 5.3}, "rev-vdW-DF2 against r²SCAN+rVV10": {"on_each_member's_sign": {"agree": 2, "disagree": 0}, "on_each_pair's_order": {"agree": 1, "disagree": 0}, "mean_difference": -0.185, "mean_absolute_difference_as_percent_of_the_mean_size": 7.2, "mean_absolute_difference_in_changes_between_members_as_percent_of_their_mean_size": 5.3}, "RPBE against r²SCAN+rVV10": {"on_each_member's_sign": {"agree": 2, "disagree": 0}, "on_each_pair's_order": {"agree": 1, "disagree": 0}, "mean_difference": -0.17, "mean_absolute_difference_as_percent_of_the_mean_size": 6.6, "mean_absolute_difference_in_changes_between_members_as_percent_of_their_mean_size": 0.0}}}, {"quantity": "the reaction energy, in eV", "methods_and_checks": [{"for": ["H"], "about": "Plane-wave PAW DFT on slabs in the DFT code, with no zero-point terms. A learned potential proposed the structures, r²SCAN+rVV10 converged them, and any other method is a single point on those. This sort of step missed our check against measurements. Against 6 measured barriers to the desorption of H₂ from Si, Ge and diamond, and of HCl and HBr from Ge, with zero-point terms added and the lowest of our mechanisms for each, r²SCAN+rVV10 was off by 0.33 eV on average (15% of their mean size), and too high in 4. On the same structures the error was 0.34 eV (15%) in HSE06-D3(BJ), 0.43 eV (19%) in rev-vdW-DF2, 0.49 eV (21%) in RPBE. Of 8 differences over 0.3 eV between those cases, r²SCAN+rVV10 had the right sign in 8, and was off by 0.63 eV (39%) on average. Most of the references rest on desorption peaks with an assumed prefactor, and are uncertain by about 15%. The largest misses, on diamond, are each for one mechanism. RPBE has no dispersion term, so can put a state that dispersion binds, as it does a large adsorbed molecule, far too high. The methods' agreement is therefore also counted without it. A value “on a cluster” is a hybrid's on the slab, corrected to the named method on a cluster that is cut from it, and so isn't independent of that hybrid's."}, {"for": ["none"], "about": "Plane-wave PAW DFT on slabs in the DFT code, with no zero-point terms. A learned potential proposed the structures, r²SCAN+rVV10 converged them, and any other method is a single point on those. This sort of step missed our check against measurements. Against 6 measured barriers to the desorption of H₂ from Si, Ge and diamond, and of HCl and HBr from Ge, with zero-point terms added and the lowest of our mechanisms for each, r²SCAN+rVV10 was off by 0.33 eV on average (15% of their mean size), and too high in 4. On the same structures the error was 0.34 eV (15%) in HSE06-D3(BJ), 0.43 eV (19%) in rev-vdW-DF2, 0.49 eV (21%) in RPBE. Of 8 differences over 0.3 eV between those cases, r²SCAN+rVV10 had the right sign in 8, and was off by 0.63 eV (39%) on average. Most of the references rest on desorption peaks with an assumed prefactor, and are uncertain by about 15%. The largest misses, on diamond, are each for one mechanism. RPBE has no dispersion term, so can put a state that dispersion binds, as it does a large adsorbed molecule, far too high. The methods' agreement is therefore also counted without it."}], "members": [{"member": "H", "r²SCAN+rVV10": 2.16, "CCSD(T) on a cluster": 2.22, "HSE06-D3(BJ)": 2.13, "rev-vdW-DF2": 1.86, "RPBE": 1.75, "ωB97M-V": 2.35}, {"member": "none", "r²SCAN+rVV10": 2.03, "HSE06-D3(BJ)": 1.97, "rev-vdW-DF2": 1.71, "RPBE": 1.57}], "agreement": {"margin": 0.03, "all methods but CCSD(T) on a cluster and RPBE": {"on_each_member's_sign": {"agree": 2, "disagree": 0}, "on_each_pair's_order": {"agree": 1, "disagree": 0}}, "all methods": {"on_each_member's_sign": {"agree": 2, "disagree": 0}, "on_each_pair's_order": {"agree": 1, "disagree": 0}}, "HSE06-D3(BJ) against r²SCAN+rVV10": {"on_each_member's_sign": {"agree": 2, "disagree": 0}, "on_each_pair's_order": {"agree": 1, "disagree": 0}, "mean_difference": -0.045, "mean_absolute_difference_as_percent_of_the_mean_size": 2.1, "mean_absolute_difference_in_changes_between_members_as_percent_of_their_mean_size": 23.1}, "rev-vdW-DF2 against r²SCAN+rVV10": {"on_each_member's_sign": {"agree": 2, "disagree": 0}, "on_each_pair's_order": {"agree": 1, "disagree": 0}, "mean_difference": -0.31, "mean_absolute_difference_as_percent_of_the_mean_size": 14.8, "mean_absolute_difference_in_changes_between_members_as_percent_of_their_mean_size": 15.4}, "RPBE against r²SCAN+rVV10": {"on_each_member's_sign": {"agree": 2, "disagree": 0}, "on_each_pair's_order": {"agree": 1, "disagree": 0}, "mean_difference": -0.435, "mean_absolute_difference_as_percent_of_the_mean_size": 20.8, "mean_absolute_difference_in_changes_between_members_as_percent_of_their_mean_size": 38.5}}}]}